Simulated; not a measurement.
{"formula": "FeTeS", "space_group": "Pmn2_1", "property": "Bader charges", "method": {"name": "r²SCAN, with Bader's analysis of the density", "program": "our DFT code", "known_error": "In our tests on over 100 crystals, our DFT code's and VASP's mean charges of an element differed by 0.01 e in the median, and by about 0.3 e at most, in perchlorates, where our DFT code's match a calculation with all the electrons."}, "notes": ["A Bader charge is not an oxidation state: in a salt it's usually smaller, and in an alloy it also counts how the atoms share the space.", "Our own script averages the atoms' charges, and gives any maximum of the density on a bond between two like atoms of a non-metal or metalloid to those atoms.", "The values leave out spin–orbit coupling."], "caution": "The crystal's structure or ground state is in some doubt; see the notes after the results.", "values": {"mean_charges_e": {"Fe": 0.52, "Te": 0.18, "S": -0.7}, "mean_basin_volumes_Å3": {"Fe": 10.7, "Te": 22.3, "S": 18.8}}, "structure": {"cell": {"a": 3.657, "b": 4.843, "c": 5.852}, "sites": [["Fe", "2a", 0, 0.2242, 0], ["Te", "2a", 0, 0.4643, 0.3736], ["S", "2a", 0, 0.0376, 0.6354]], "relaxed_in": "r²SCAN", "starting_structure": "a calculated one from the Open Quantum Materials Database"}, "ground_state": {"method": "r²SCAN", "program": "our DFT code", "energy_above_hull_meV_per_atom": 171, "magnetic_order": "none"}, "notes_on_the_results": {"notes": ["The remaining notes are on the crystal's structure and ground state.", "Without spin–orbit coupling, a narrow gap in r²SCAN of a compound of Sb, Te, Hg or Tl can be too wide as well as too narrow."]}, "run_times": {"this_property": ["Our DFT code, r²SCAN single point with Bader charges (6 atoms, 360 k-points): 19 s on 4 vCPUs (AMD EPYC)."]}}